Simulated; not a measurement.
{"formula": "BaZn2Sb2", "space_group": "Pnma", "property": "vacancy", "of": {"defect": "Sb vacancy", "site": ["Sb", "4c", 0.476, 0.25, 0.8385], "ends_as": "Zn on Sb's site beside a vacancy of Zn", "charge": 0}, "method": {"name": "r²SCAN+rVV10 supercell, relaxed in a fixed cell", "program": "dft", "known_error": "In 25 pure metals the vacancy's energy was 0.3 eV from the measured one on average and up to 1.1 eV off, and five vacancies other than O's in compounds with a gap were 0.2 to 1.1 eV too low; no alloy or metallic compound was checked, and of magnetic compounds only two oxides, whose O vacancies were 0.3 and 0.9 eV too high."}, "notes": ["It is in a supercell of 60 atoms that repeats every 10.5 Å.", "In the compound the chemical potential of Sb is at most its element's, and wherever it is lower, the vacancy costs less by as much.", "This functional tends to spread holes that may really be localised, with a distortion and a deep level, and no starting structure was made to localise a single one.", "Only the neutral defect was calculated, though in a crystal with a gap a charged one may cost less.", "An element's sites are numbered in the order in which the structure lists them.", "The values leave out spin–orbit coupling."], "caution": "The crystal's structure or ground state is in some doubt; see the notes after the results.", "values": {"formation_energy_with_its_atom_put_in_its_element_eV": 2.03, "the_same_with_no_atom_moved_eV": 2.91, "element_as": "rhombohedral Sb (space group R-3m)", "change_of_net_moment_muB": null}, "structure": {"cell": {"a": 10.523, "b": 4.495, "c": 11.578}, "sites": [["Ba", "4c", 0.2452, 0.25, 0.1775], ["Zn", "4c", 0.0516, 0.25, 0.8801], ["Zn", "4c", 0.0975, 0.25, 0.4513], ["Sb", "4c", 0.3501, 0.25, 0.4628], ["Sb", "4c", 0.476, 0.25, 0.8385]], "relaxed_in": "r²SCAN+rVV10", "starting_structure": "a calculated one from the Materials Project"}, "ground_state": {"method": "r²SCAN+rVV10", "program": "dft", "energy_above_hull_meV_per_atom": 0, "magnetic_order": "none"}, "notes_on_the_results": {"notes": ["Of the sites that DFT relaxed, the cheapest is Sb2.", "Relaxing moves the nearest atoms: 4 Zn by 0.09 to 2.60 Å inwards. One Zn atom moves into the empty site and leaves its own, so the defect is an antisite beside a vacancy of Zn. The distances that shorten by 0.4 Å or more, to under 3.6 Å, are 1 Zn–Zn from 4.71 to 2.46 Å, 1 Zn–Zn from 3.25 to 2.53 Å, 1 Zn–Zn from 4.49 to 2.53 Å and 1 Zn–Zn from 3.25 to 2.77 Å.", "Its cell was run without spin, so no moment was looked for. The crystal's gap in r²SCAN+rVV10 is 0.06 eV, and the vacancy leaves 1.0 holes in the valence band or near it. Its filled levels lie in the valence band or near it, so any electrons that it frees lie that low, which doesn't rule out a deep donor. Electrons or holes crowd the band of so small a cell, and an estimate of that, 0.26 eV, has been taken off the energy. Even so, the vacancy's energy can lie 0.5 eV from a lone one's.", "A learned potential (PET-OMat) gave DFT its first guesses. It also pushed the atoms around this vacancy to look for other minima, and the lowest that it reached in that way led DFT to the form that counts. Such a search can miss a still lower one. Also relaxed: Sb1, 0.43 eV higher (its largest move is Zn's 1.22 Å, its shortest new contact is Zn–Zn at 2.81 Å and its highest filled level lies about 0.0 eV above the valence band); Sb2 from its first guess, 0.61 eV higher (its largest move is Zn's 0.47 Å, its shortest new contact is Zn–Zn at 2.63 Å and its highest filled level lies about 0.1 eV above the valence band).", "The remaining notes are on the crystal's structure and ground state.", "Learned potentials relaxed some other structures of this formula and put them higher, and DFT didn't calculate them, so one may still be lower.", "In r²SCAN+rVV10, a gap as narrow as this crystal's is often half the real one, or less."]}, "run_times": {"this_property": ["The learned potential PET-OMat, relaxations of a supercell with a vacancy (59 atoms, 2 defect positions): 51 s on 16 vCPUs (AMD EPYC).", "r²SCAN+rVV10 relaxation in a fixed cell, 7 runs (12 k-points): from 58 s (59 atoms, 5 steps) to 2.3 min (59 atoms, 9 steps) on 16 vCPUs (AMD EPYC), summing to 11 min.", "r²SCAN+rVV10 single point, 4 runs: from 27 s (20 atoms, 288 k-points) to 4.4 min (59 atoms, 96 k-points) on 16 vCPUs (AMD EPYC), summing to 6.0 min.", "r²SCAN+rVV10 single point (20 atoms, 36 k-points): 20 s on 4 vCPUs (AMD EPYC).", "Together these used 4.7 vCPU-hours.", "Its runs, timed or not, include those on the perfect crystal, but not any shared ones behind its element's energy."]}}